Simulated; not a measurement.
{"formula": "MgZnIn2", "space_group": "P4/mmm", "property": "Bader charges", "method": {"name": "r²SCAN, with Bader's analysis of the density", "program": "our DFT code", "known_error": "In our tests on over 100 crystals, our DFT code's and VASP's mean charges of an element differed by 0.01 e in the median, and by about 0.3 e at most, in perchlorates, where our DFT code's match a calculation with all the electrons."}, "notes": ["A Bader charge is not an oxidation state: in a salt it's usually smaller, and in an alloy it also counts how the atoms share the space.", "Our own script averages the atoms' charges, and gives any maximum of the density on a bond between two like atoms of a non-metal or metalloid to those atoms.", "Electrons between the atoms, as in an electride, count as an atom's unless the density has a maximum there."], "values": {"mean_charges_e": {"Mg": 1.52, "Zn": -0.41, "In": -0.56}, "mean_basin_volumes_Å3": {"Mg": 7.2, "Zn": 21.7, "In": 27.9}}, "structure": {"cell": {"a": 4.414, "c": 4.35}, "sites": [["Mg", "1a", 0, 0, 0], ["Zn", "1c", 0.5, 0.5, 0], ["In", "2e", 0, 0.5, 0.5]], "relaxed_in": "r²SCAN", "starting_structure": "a calculated one from the Alexandria database"}, "ground_state": {"method": "r²SCAN", "program": "our DFT code", "energy_above_hull_meV_per_atom": 88, "magnetic_order": "none"}, "run_times": {"this_property": ["Our DFT code, r²SCAN single point with Bader charges (4 atoms, 2,420 k-points): 26 s on 4 vCPUs (Intel Xeon)."]}}